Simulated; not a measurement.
{"formula": "C8H14N6S2Zn", "space_group": "P-1", "property": "relaxed structure and formation energy", "method": {"name": "r²SCAN+rVV10", "program": "dft", "known_error": "On molecular and organic crystals with hydrogen in our tests, none with a Hubbard U, it put 14 formation energies 0.1 eV per atom below their measured enthalpies, and made volumes 5% too small, on average. Its competing phases and elements may have used any of our builds. Put on one zero, their energies agreed within 0.13 meV per atom in nine of ten, but about one magnetic run in fifty ended in another state."}, "notes": ["The hull is built from a list of measured and predicted phases of these elements, in the same method. Most of those were relaxed by a learned potential and then loosely by DFT, which in a few left the potential's cell as it was.", "The formation energy leaves out zero-point energy, which matters with so much hydrogen, and in our tests those of compounds rich in N–H bonds lay 0.06 to 0.19 eV per atom below their measured enthalpies.", "The cohesive energy is relative to free atoms, and not to free molecules.", "An organic compound can lie far above the hull and still keep, since its bonds change only over high barriers.", "The groups are judged by their atoms' distances, and leave out bonds to metals.", "A label such as C1 counts that element's sites, in the structure's order.", "The formation energy is relative to hcp Zn, graphite, N₂ molecules, H₂ molecules and orthorhombic S₈.", "Our list of phases has no other structure of this formula, so none was compared."], "caution": "Some of these results are doubtful; see the notes after them.", "values": {"formation_energy_eV_per_atom": -0.086, "energy_above_hull_meV_per_atom": 213, "cohesive_energy_eV_per_atom": 4.31, "band_gap_eV": 1.83, "gap_is_direct": false, "least_direct_gap_eV": 1.97, "density_g_per_cm3": 1.74, "volume_Å3_per_atom": 9.99, "magnetic_order": "none", "covalent_groups_of_non_metals_per_formula_unit": {"C8H14N6S2": 1}, "dimensions_of_bonding": 0, "is_polar": false, "nearest_neighbours_Å": {"N–H": 1.01, "C–H": 1.09, "C–N": 1.3, "C–S": 1.76, "Zn–N": 2.07}, "neighbours": {"Zn": "2 N at 2.07 and 2.08 Å (77° apart) and 3 S (1 at 2.33, 1 at 2.41 and 1 at 2.44 Å) [distorted ZnN₂S₃ square pyramid]", "C1 and C2": "1 N at 1.30 Å and 2 C at 1.47 to 1.49 Å", "C3 and C4": "3 H at 1.09 to 1.10 Å and 1 C at 1.49 Å", "C5 and C6": "3 H at 1.09 Å and 1 N at 1.44 to 1.45 Å", "C7 and C8": "2 N at 1.32 to 1.34 Å (117 to 119° apart) and 1 S at 1.76 to 1.78 Å", "N1 and N2": "1 C at 1.30 Å, 1 N at 1.34 to 1.35 Å (C–N–N 120 to 122°) and 1 Zn at 2.07 to 2.08 Å", "N3 and N4": "1 C at 1.32 to 1.33 Å and 1 N at 1.34 to 1.35 Å (C–N–N 112 to 114°)", "N5 and N6": "1 H at 1.01 to 1.02 Å and 2 C at 1.34 to 1.45 Å (C–N–C 123°)", "H1, H2, H3, H4, H5, H6, H7, H8, H9, H10, H11 and H12": "1 C at 1.09 to 1.10 Å", "H13 and H14": "1 N at 1.01 to 1.02 Å, facing 1 S at 2.36 to 2.44 Å (N–H···S 163 to 169°)", "S1": "1 C at 1.78 Å and 2 Zn at 2.41 and 2.44 Å", "S2": "1 C at 1.76 Å and 1 Zn at 2.33 Å (C–S–Zn 93°)"}, "shortest_distances_of_other_pairs_Å": {"Zn–Zn": 3.24}, "lowest_mixture_of_other_formulas": [{"formula": "(NH4)2S", "space_group": "Fm-3m", "share_of_atoms": 0.355, "formation_energy_eV_per_atom": -0.377, "structure_is_from": "OQMD"}, {"formula": "C3H6N6", "space_group": "P2_1/c", "share_of_atoms": 0.242, "formation_energy_eV_per_atom": -0.23}, {"formula": "C", "share_of_atoms": 0.21}, {"formula": "NH3", "space_group": "P2_13", "share_of_atoms": 0.129, "formation_energy_eV_per_atom": -0.365, "structure_is_from": "the Materials Project"}, {"formula": "ZnS", "space_group": "F-43m", "share_of_atoms": 0.065, "formation_energy_eV_per_atom": -0.973, "structure_is_from": "the Materials Project"}], "energy_above_that_mixture_meV_per_atom": 213}, "structure": {"cell": {"a": 7.24, "b": 9.646, "c": 9.896, "alpha": 98.47, "beta": 106.35, "gamma": 105.65}, "sites": [["Zn", "2i", 0.0555, 0.3654, 0.0632], ["C", "2i", 0.0639, 0.8847, 0.1793], ["C", "2i", 0.1267, 0.1099, 0.9207], ["C", "2i", 0.1688, 0.9838, 0.3278], ["C", "2i", 0.2238, -0.0025, 0.8873], ["C", "2i", 0.2681, 0.7247, 0.6312], ["C", "2i", 0.3105, 0.2472, 0.6481], ["C", "2i", 0.3805, 0.6829, 0.1403], ["C", "2i", 0.4024, 0.3124, 0.2712], ["N", "2i", 0.1384, 0.7881, 0.1283], ["N", "2i", 0.2005, 0.2094, 0.0432], ["N", "2i", 0.3202, 0.7819, 0.2071], ["N", "2i", 0.3713, 0.2188, 0.1477], ["N", "2i", 0.424, 0.6611, 0.6196], ["N", "2i", 0.4377, 0.3287, 0.7944], ["H", "2i", 0.1113, 0.8932, 0.8176], ["H", "2i", 0.0983, 0.067, 0.3492], ["H", "2i", 0.1364, 0.6731, 0.5324], ["H", "2i", 0.1836, 0.2893, 0.6155], ["H", "2i", 0.1684, 0.9172, 0.4084], ["H", "2i", 0.2236, 0.7041, 0.7248], ["H", "2i", 0.2515, 0.1284, 0.6408], ["H", "2i", 0.3083, 0.9772, 0.9882], ["H", "2i", 0.3343, 0.0374, 0.8339], ["H", "2i", 0.3286, 0.039, 0.343], ["H", "2i", 0.3213, 0.8448, 0.6431], ["H", "2i", 0.3963, 0.2622, 0.5736], ["H", "2i", 0.3966, 0.5877, 0.5256], ["H", "2i", 0.3971, 0.4072, 0.8475], ["S", "2i", 0.2398, 0.5567, 0.9684], ["S", "2i", 0.2315, 0.3992, 0.3083]], "relaxed_in": "r²SCAN+rVV10", "before_relaxation": {"source": "a measured one from the Crystallography Open Database", "space_group": "P-1", "cell": {"a": 7.352, "b": 9.945, "c": 10.051, "alpha": 99.17, "beta": 107.5, "gamma": 105.03}, "sites": [["Zn", "2i", 0.0564, 0.3698, 0.0634], ["C", "2i", 0.0753, 0.8796, 0.1805], ["C", "2i", 0.1187, 0.1164, 0.9183], ["C", "2i", 0.1843, 0.9823, 0.327], ["C", "2i", 0.213, 0.0063, 0.8815], ["C", "2i", 0.2721, 0.7273, 0.6354], ["C", "2i", 0.3083, 0.2559, 0.6482], ["C", "2i", 0.3813, 0.6785, 0.1413], ["C", "2i", 0.4045, 0.3144, 0.2669], ["N", "2i", 0.1432, 0.7829, 0.1293], ["N", "2i", 0.1953, 0.214, 0.0398], ["N", "2i", 0.3282, 0.7773, 0.2087], ["N", "2i", 0.3713, 0.2231, 0.1436], ["N", "2i", 0.4231, 0.6612, 0.6237], ["N", "2i", 0.4377, 0.3345, 0.7952], ["H", "2i", 0.117, 0.918, 0.822], ["H", "2i", 0.142, 0.06, 0.335], ["H", "2i", 0.167, 0.69, 0.554], ["H", "2i", 0.192, 0.283, 0.628], ["H", "2i", 0.207, 0.939, 0.393], ["H", "2i", 0.235, 0.713, 0.718], ["H", "2i", 0.27, 0.155, 0.641], ["H", "2i", 0.277, 0.983, 0.962], ["H", "2i", 0.3, 0.039, 0.838], ["H", "2i", 0.317, 0.028, 0.339], ["H", "2i", 0.326, 0.831, 0.656], ["H", "2i", 0.369, 0.276, 0.585], ["H", "2i", 0.403, 0.602, 0.545], ["H", "2i", 0.41, 0.4, 0.84], ["S", "2i", 0.2367, 0.5543, 0.9693], ["S", "2i", 0.2394, 0.4016, 0.3062]]}}, "measured": ["The calculation began from the structure of COD 4114797 (Journal of the American Chemical Society, 2002, doi:10.1021/ja012668z)."], "notes_on_the_results": {"notes": ["DFT reaches this structure both by itself and after a learned potential has taken the relaxation's first steps. No distortion of lower symmetry was looked for, except any that an order of spins or orbitals brings, so the crystal may be unstable against one.", "Its volume ends 5% smaller than in the measured structure from which it began. The calculation leaves out thermal and zero-point expansion.", "Through its 2 N and 3 S, Zn shares an edge with 1 Zn. That count leaves out C.", "The strongest bonds, judged by their lengths, form separate Zn₂C₁₆N₁₂H₂₈S₄ groups, and the shortest contact between those is H–H at 2.22 Å. Between atoms other than H it is C–C at 3.29 Å.", "No moments survive from a start with parallel spins.", "The band gap is indirect, from a point near k = (0.5, 0.17, −0.42) to the zone-boundary point k = (0, 0.5, 0). The least direct gap lies at a point near k = (0.34, 0.19, −0.35). Here k is in the reciprocal axes of the conventional cell.", "In our tests on crystals of molecules, so narrow a gap in r²SCAN+rVV10 was typically 25 to 40% narrower than HSE06's, which may itself be too narrow."]}, "run_times": {"relaxation_and_ground_state": ["The learned potential PET-MAD, first guess at the structure, which DFT may not use (62 atoms): 61 s on 4 vCPUs (AMD EPYC).", "r²SCAN+rVV10 single point, 2 runs (62 atoms, 18 k-points, spin-polarised): 12 to 13 s each on 16 vCPUs (AMD EPYC).", "r²SCAN+rVV10 relaxation, 5 runs (62 atoms): from 8 s (18 k-points, 2 steps) to 43 s (18 k-points, 14 steps) on 16 vCPUs (AMD EPYC), summing to 1.9 min.", "r²SCAN+rVV10 single point with band energies, 2 runs (62 atoms, 18 k-points): 13 s (bands at 46 k-points) and 24 s (bands at 78 k-points) on 16 vCPUs (AMD EPYC).", "Together these used 52 vCPU-minutes."]}}